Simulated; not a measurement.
{"formula": "La2Pd6BAs", "space_group": "R-3m", "property": "electric field gradients and quadrupole couplings", "method": {"name": "r²SCAN", "program": "dft", "known_error": "In our tests on 74 crystals, 83 quadrupole couplings of various elements lay typically 10% from the measured ones, and within 25% four times in five, though small ones can be far off."}, "notes": ["The gradients are for atoms at rest. Vzz is the tensor's principal value of largest size. A coupling is the size of eQVzz/h, for the isotope's tabulated quadrupole moment Q (Stone, IAEA, INDC(NDS)-0833, 2021)."], "caution": "Some of these results are doubtful; see the notes after them.", "values": {"sites": {"La": {"Vzz_1e21_V_per_m2": -0.52, "asymmetry": 0.0, "isotope": "139La", "quadrupole_coupling_size_MHz": 2.61, "highest_NQR_line_MHz": 0.56}, "Pd": {"Vzz_1e21_V_per_m2": null}, "B": {"Vzz_1e21_V_per_m2": -0.05, "asymmetry": 0.0, "isotope": "11B", "quadrupole_coupling_size_MHz": 0.05, "highest_NQR_line_MHz": 0.025}, "As": {"Vzz_1e21_V_per_m2": 1.75, "asymmetry": 0.0, "Vzz_axis": "along c", "isotope": "75As", "quadrupole_coupling_size_MHz": 13.1, "highest_NQR_line_MHz": 6.57}}}, "structure": {"cell": {"a": 5.765, "c": 19.247}, "sites": [["La", "6c", 0, 0, 0.2247], ["Pd", "18h", 0.1642, 0.8358, 0.6039], ["B", "3a", 0, 0, 0], ["As", "3b", 0, 0, 0.5]], "relaxed_in": "r²SCAN", "starting_structure": "a calculated one from the Alexandria database"}, "ground_state": {"method": "r²SCAN", "program": "dft", "energy_above_hull_meV_per_atom": 48, "magnetic_order": "none"}, "notes_on_the_results": {"notes": ["In 10²¹ V/m², Vzz comes out as +10.2 (asymmetry 0.44) at Pd. That isn't given as a value, since it's what is left of large parts that cancel, on which our codes have disagreed.", "By Löwdin's projections, As's p orbital along the axis of Vzz holds 1.27 electrons, and the two across it 1.29 each on average. These counts move charge from anions to cations, so they compare only between sites with like neighbours, and to about 0.03 electron. In our tests an imbalance of under 0.2 electron followed the gradient poorly.", "At La and B, a coarser mesh of k-points may change the gradient by up to a quarter, or by 0.04 × 10²¹ V/m² where it is small."]}, "run_times": {"this_property": ["r²SCAN single point with electric field gradients, 2 runs (10 atoms): 17 s (11×11×11 k-mesh) and 23 s (2,560 k-points) on 16 vCPUs (AMD EPYC).", "r²SCAN single point (10 atoms, 675 k-points): 33 s on 4 vCPUs (AMD EPYC).", "Together these used 13 vCPU-minutes."]}}